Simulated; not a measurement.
{"formula": "SrAg2CuF6", "space_group": "P2_1/c", "property": "phonon spectrum", "method": {"name": "harmonic phonons by finite displacements in r²SCAN", "program": "Our DFT code for the forces and phonopy 4.13 for the interpolation, with our own scripts for the force constants and sums", "known_error": "In our tests of r²SCAN, 11 of 136 crystals with a measured structure had an imaginary mode, and in 7 crystals whose lowest mode was at 20i to 73i cm⁻¹, VASP's lay within 9 cm⁻¹ of it."}, "notes": ["The force constants are from frozen waves at 8 distinct wavevectors, on a superlattice that is at least 11 Å across.", "The LO–TO splitting is from Born charges and ε∞ found by perturbation theory in our DFT code with PBEsol+U, on the crystal as relaxed in PBEsol+U, with a U of 7 eV on Cu, so the longitudinal modes and the highest frequency are less sure than the rest.", "The optical frequencies at Γ are without the shift of the longitudinal modes.", "The zone's boundary is listed only where a wave doubles the cell.", "The dispersion's lines are in the reciprocal axes of the conventional cell, and run from Γ up to the wave that doubles the primitive cell. A point with * is interpolated, which is least sure for the lowest branches, and can make a real mode imaginary. At ζ = 0 the longitudinal modes have their shift for that direction.", "A negative frequency is an imaginary one.", "Wavevectors q are in the reciprocal axes of the conventional cell.", "The remaining notes are on the crystal's structure and ground state.", "r²SCAN can choose the wrong magnetic order, or give one to a crystal that really has none."], "caution": "Some of these results are doubtful; see the notes after them.", "structure": {"cell": {"a": 5.783, "b": 5.82, "c": 10.099, "beta": 120.03}, "sites": [["Ag", "4e", 0.2803, 0.0501, 0.759], ["Sr", "2a", 0, 0, 0], ["Cu", "2d", 0.5, 0, 0.5], ["F", "4e", 0.1259, 0.0695, 0.2616], ["F", "4e", 0.3093, 0.6857, 0.0699], ["F", "4e", 0.3975, 0.2308, 0.07]], "relaxed_in": "r²SCAN", "starting_structure": "a calculated one from the Alexandria database"}, "values": {"has_imaginary_modes": true, "most_imaginary_frequency_cm-1": -13, "most_imaginary_at": "q = (1/2, 0, 0)", "highest_frequency_cm-1": 495, "optical_frequencies_at_gamma_cm-1": [36, 50, 53, 53, 59, 67, 68, 79, 80, 81, 84, 87, 88, 96, 96, 100, 107, 114, 130, 132, 132, 138, 142, 149, 150, 155, 172, 173, 179, 191, 192, 193, 212, 214, 224, 232, 234, 249, 254, 260, 266, 268, 272, 279, 287, 299, 302, 312, 315, 316, 319, 431, 432, 454, 460, 470, 471], "highest_longitudinal_frequency_at_gamma_cm-1": 495, "frequencies_at_zone_boundary_cm-1": {"q = (1/2, 0, 0)": [-13, 34, 44, 47, 48, 48, 58, 59, 62, 64, 66, 76, 78, 91, 96, 104, 108, 116, 116, 121, 131, 132, 133, 135, 135, 141, 143, 148, 150, 163, 171, 176, 179, 188, 203, 208, 215, 231, 232, 239, 240, 254, 265, 270, 274, 275, 275, 299, 302, 303, 305, 307, 316, 327, 437, 438, 467, 470, 478, 488], "q = (0, 1/2, 1/2)": [15, 15, 46, 46, 47, 47, 60, 60, 62, 62, 74, 74, 94, 94, 103, 103, 108, 108, 124, 124, 129, 129, 135, 135, 142, 142, 151, 151, 167, 167, 180, 180, 186, 186, 207, 207, 216, 216, 241, 241, 247, 247, 265, 265, 267, 267, 290, 290, 302, 302, 303, 303, 321, 321, 444, 444, 467, 467, 481, 481], "q = (0, 0, 1/2)": [27, 27, 30, 30, 55, 55, 63, 63, 69, 69, 72, 72, 80, 80, 87, 87, 95, 95, 106, 106, 121, 121, 123, 123, 146, 146, 153, 153, 170, 170, 176, 176, 196, 196, 209, 209, 219, 219, 238, 238, 252, 252, 263, 263, 275, 275, 294, 294, 306, 306, 312, 312, 335, 335, 433, 433, 460, 460, 471, 471], "q = (1/2, 1/2, 0)": [30, 30, 41, 41, 52, 52, 55, 55, 60, 60, 71, 71, 72, 72, 88, 88, 100, 100, 117, 117, 122, 122, 135, 135, 146, 146, 160, 160, 164, 164, 178, 178, 196, 196, 203, 203, 218, 218, 246, 246, 249, 249, 261, 261, 275, 275, 285, 285, 300, 300, 308, 308, 364, 364, 436, 436, 456, 456, 467, 467], "q = (0, 1/2, 0)": [32, 32, 46, 46, 50, 50, 54, 54, 62, 62, 77, 77, 82, 82, 99, 99, 117, 117, 122, 122, 131, 131, 138, 138, 141, 141, 158, 158, 168, 168, 173, 173, 183, 183, 203, 203, 215, 215, 241, 241, 249, 249, 258, 258, 276, 276, 290, 290, 299, 299, 307, 307, 320, 320, 445, 445, 465, 465, 484, 484], "q = (1/2, 1/2, 1/2)": [35, 35, 41, 41, 51, 51, 52, 52, 65, 65, 69, 69, 80, 80, 85, 85, 95, 95, 104, 104, 135, 135, 138, 138, 141, 141, 156, 156, 171, 171, 178, 178, 197, 197, 202, 202, 207, 207, 249, 249, 250, 250, 266, 266, 272, 272, 287, 287, 293, 293, 315, 315, 363, 363, 435, 435, 457, 457, 466, 466], "q = (1/2, 0, 1/2)": [37, 37, 40, 40, 47, 47, 51, 51, 61, 61, 76, 76, 83, 83, 97, 97, 102, 102, 125, 125, 129, 129, 136, 136, 143, 143, 149, 149, 164, 164, 169, 169, 186, 186, 206, 206, 216, 216, 231, 231, 244, 244, 269, 269, 275, 275, 283, 283, 305, 305, 308, 308, 324, 324, 438, 438, 467, 467, 487, 487]}, "dispersion_cm-1": {"(ζ, 0, 0)": {"ζ = 0": [0, 0, 0, 36, 50, 53, 54, 59, 68, 68, 79, 80, 81, 84, 87, 91, 96, 96, 100, 107, 114, 130, 132, 133, 137, 146, 149, 154, 155, 172, 179, 180, 191, 193, 200, 212, 224, 232, 234, 235, 254, 260, 266, 268, 269, 279, 287, 290, 302, 312, 315, 316, 319, 325, 432, 433, 460, 470, 471, 474], "ζ = 1/4*": [14, 24, 36, 42, 50, 55, 57, 63, 66, 66, 74, 78, 82, 85, 87, 89, 102, 104, 107, 116, 119, 123, 130, 133, 142, 142, 150, 155, 161, 164, 171, 178, 185, 196, 198, 209, 221, 231, 233, 236, 247, 257, 266, 270, 271, 276, 281, 294, 301, 309, 310, 311, 319, 325, 435, 436, 467, 468, 477, 478], "ζ = 1/2": [-13, 34, 44, 47, 48, 48, 58, 59, 62, 64, 66, 76, 78, 91, 96, 104, 108, 116, 116, 121, 131, 132, 133, 135, 135, 141, 143, 148, 150, 163, 171, 176, 179, 188, 203, 208, 215, 231, 232, 239, 240, 254, 265, 270, 274, 275, 275, 299, 302, 303, 305, 307, 316, 327, 437, 438, 467, 470, 478, 488]}, "(0, ζ, 0)": {"ζ = 0": [0, 0, 0, 39, 50, 53, 57, 59, 67, 68, 79, 80, 81, 85, 87, 88, 96, 96, 100, 107, 114, 130, 132, 132, 138, 142, 150, 155, 156, 173, 179, 186, 192, 193, 199, 214, 215, 224, 234, 239, 249, 260, 266, 269, 272, 272, 287, 293, 299, 302, 312, 315, 317, 319, 431, 454, 456, 470, 471, 489], "ζ = 1/4*": [21, 30, 37, 43, 48, 51, 56, 59, 62, 74, 78, 79, 81, 87, 92, 93, 102, 103, 103, 114, 118, 128, 133, 136, 142, 144, 151, 159, 165, 172, 178, 183, 186, 193, 200, 205, 210, 223, 238, 244, 246, 256, 259, 265, 267, 280, 288, 292, 295, 304, 310, 313, 318, 318, 438, 451, 457, 469, 475, 489], "ζ = 1/2": [32, 32, 46, 46, 50, 50, 54, 54, 62, 62, 77, 77, 82, 82, 99, 99, 117, 117, 122, 122, 131, 131, 138, 138, 141, 141, 158, 158, 168, 168, 173, 173, 183, 183, 203, 203, 215, 215, 241, 241, 249, 249, 258, 258, 276, 276, 290, 290, 299, 299, 307, 307, 320, 320, 445, 445, 465, 465, 484, 484]}, "(0, 0, ζ)": {"ζ = 0": [0, 0, 0, 36, 50, 53, 54, 59, 68, 69, 79, 80, 81, 84, 87, 91, 96, 96, 101, 107, 114, 130, 132, 132, 137, 142, 149, 155, 166, 172, 175, 179, 191, 193, 200, 212, 224, 230, 232, 234, 254, 259, 260, 266, 269, 279, 285, 296, 302, 312, 315, 316, 319, 342, 432, 434, 460, 460, 470, 471], "ζ = 1/4*": [15, 15, 33, 34, 41, 53, 61, 64, 65, 72, 74, 78, 78, 84, 89, 91, 91, 95, 103, 108, 115, 126, 127, 128, 142, 145, 150, 154, 167, 171, 175, 178, 192, 198, 199, 214, 220, 226, 234, 237, 253, 255, 260, 265, 271, 278, 288, 299, 300, 311, 312, 313, 327, 340, 432, 434, 460, 460, 470, 471], "ζ = 1/2": [27, 27, 30, 30, 55, 55, 63, 63, 69, 69, 72, 72, 80, 80, 87, 87, 95, 95, 106, 106, 121, 121, 123, 123, 146, 146, 153, 153, 170, 170, 176, 176, 196, 196, 209, 209, 219, 219, 238, 238, 252, 252, 263, 263, 275, 275, 294, 294, 306, 306, 312, 312, 335, 335, 433, 433, 460, 460, 471, 471]}}, "density_of_states": {"bin_width_cm-1": 25, "percent_of_modes": [1, 7, 11, 8, 7, 9, 7, 6, 6, 6, 7, 6, 6, 2, 0, 0, 0, 3, 5, 2], "percent_imaginary": 0.1}, "mean_frequency_cm-1": null, "zero_point_energy_meV_per_atom": null, "vibrational_entropy_J_per_K_mol_atoms": null, "isochoric_heat_capacity_J_per_K_mol_atoms": null}, "ground_state": {"method": "r²SCAN", "program": "our DFT code", "energy_above_hull_meV_per_atom": 72, "magnetic_order": "ferromagnetic", "kind_of_order_is_decided_in_this_method": false}, "notes_on_the_results": {"notes": ["There are imaginary modes at 1 of the 8 wavevectors that were calculated. The lowest calculated mode is 13i cm⁻¹ at q = (1/2, 0, 0). It has 39% of its kinetic energy on Ag, 35% on Sr and 26% on F. So the crystal would probably distort at 0 K, unless zero-point motion prevents it. Heat can make such a structure stable, which harmonic phonons can't show.", "The sums over the modes don't count as values, since they need every mode to be real. With every imaginary mode taken as a real one of the same size, the sums over the zone give a mean frequency of 195 cm⁻¹, a zero-point energy of 36.3 meV per atom, and at 298 K an entropy of 33.6 and a heat capacity of 22.7 J/(K·mol of atoms). The lowest gap in the spectrum runs from 364 to 431 cm⁻¹.", "The forces are those of its calculated ferromagnetic order at 0 K.", "The remaining notes are on the crystal's structure and ground state.", "The magnetic order is undecided, since the lowest states are too close to rank with confidence.", "The gap depends on the order: in r²SCAN and on the same k-points, another state, with opposed spins and no net moment, has a gap that is 0.08 eV wider.", "Without a U, the gap in r²SCAN of a compound with moments on an open d shell can be several times too narrow."]}, "run_times": {"this_property": ["Our DFT code, r²SCAN single point, 145 runs (spin-polarised): from 14 s (20 atoms, 96 k-points) to 4.5 min (40 atoms, 48 k-points) on 16 vCPUs, summing to 3.0 h.", "Our DFT code, PBEsol+U single point, 4 runs (20 atoms, spin-polarised): from 14 s (24 k-points, light settings) to 32 s (36 k-points) on 4 vCPUs (AMD EPYC), summing to 92 s.", "Our DFT code, PBEsol+U single point (20 atoms, 140 k-points, spin-polarised): 25 s on 16 vCPUs (Intel Xeon).", "Our DFT code, PBEsol+U search for the lowest filling of the orbitals, 2 runs (20 atoms, 12 k-points, spin-polarised, light settings): 13 s to 2.3 min each on 4 vCPUs (AMD EPYC).", "Our DFT code, PBEsol+U relaxation (20 atoms, 36 k-points, spin-polarised, 6 steps): 23 s on 16 vCPUs (Intel Xeon).", "Our DFT code, PBEsol+U single point with band energies, 3 runs (20 atoms, 140 k-points, spin-polarised): from 10 s (bands at 10 k-points) to 47 s (bands at 35 k-points) on 16 vCPUs, summing to 1.7 min.", "Our DFT code, PBEsol+U DFPT permittivity and Born charges with their ground state (20 atoms, 60 k-points, further k-points of its own for the field's response, spin-polarised): 43 s on 16 vCPUs (AMD EPYC).", "phonopy, phonon spectrum and thermal properties from given force constants (20 atoms): 17 s on 4 vCPUs (Intel Xeon).", "phonopy, phonon density of states from given force constants (20 atoms): 6 s on 4 vCPUs (Intel Xeon).", "phonopy, phonon dispersion from given force constants (20 atoms): 3 s on 4 vCPUs (Intel Xeon).", "Together these used 48 vCPU-hours."]}}